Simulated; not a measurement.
{"formula": "Mg3(PO4)2", "space_group": "P2_1/c", "property": "dielectric response", "method": {"name": "r²SCAN perturbation theory, at 0 K", "program": "dft", "known_error": "In our tests against measurements, in r²SCAN, electronic permittivities of main-group and closed-shell compounds were typically 4% too high (65 crystals), and static ones under 20 were 4% off (85, mostly measured at room temperature)."}, "notes": ["The indices and the reflectance, at normal incidence, hold well below the gap and above the vibrations, and the polarisability is by Clausius and Mossotti's relation. A single permittivity is a mean over directions, and the single index and the reflectance follow from the mean electronic permittivity. The principal indices are listed lowest first, and the birefringence is their spread.", "Tensors have x along a and y in the plane of a and b, and a Born tensor is that of the atom at its site's listed position, with a row for each direction of the field. An element's sites are numbered in the structure's order.", "The listed frequencies are harmonic, at Γ and transverse, with each degenerate set given once. Stability away from Γ wasn't calculated.", "The remaining notes are on the crystal's structure and ground state.", "The gap in r²SCAN is typically 20 to 30% too narrow, by our tests."], "values": {"static_permittivity": 5.92, "electronic_permittivity": 2.54, "ionic_permittivity": 3.39, "refractive_index": 1.59, "principal_refractive_indices": [1.57, 1.604, 1.605], "birefringence": 0.035, "reflectance_below_the_gap": 0.052, "electronic_polarisability_Å3_per_formula_unit": 11.5, "static_permittivity_tensor": [[5.71, 0, -0.17], [0, 6.16, 0], [-0.17, 0, 5.9]], "electronic_permittivity_tensor": [[2.51, 0, -0.06], [0, 2.57, 0], [-0.06, 0, 2.53]], "born_charges_e": [{"site": "Mg1", "mean": 2.02, "tensor": [[1.83, -0.16, -0.29], [0.03, 2.46, -0.08], [-0.35, 0.09, 1.78]]}, {"site": "Mg2", "mean": 2.16, "tensor": [[2.14, 0.02, -0.01], [-0.04, 2.01, 0.05], [-0.02, -0.06, 2.32]]}, {"site": "P", "mean": 3.23, "tensor": [[3.22, 0.02, -0.22], [-0.11, 3.31, -0.07], [-0.15, -0.02, 3.16]]}, {"site": "O1", "mean": -1.65, "tensor": [[-1.86, 0.23, -0.29], [0.22, -1.56, 0.2], [-0.23, 0.18, -1.51]]}, {"site": "O2", "mean": -1.6, "tensor": [[-1.19, 0.18, 0.15], [0.2, -2.34, 0.15], [0.15, 0.1, -1.27]]}, {"site": "O3", "mean": -1.57, "tensor": [[-1.25, 0.14, 0.01], [0.13, -1.31, -0.12], [0.04, -0.2, -2.15]]}, {"site": "O4", "mean": -1.58, "tensor": [[-1.98, -0.12, 0.51], [-0.04, -1.34, 0.28], [0.39, 0.29, -1.44]]}], "infrared_active_frequencies_cm-1": [117, 152, 198, 208, 220, 227, 262, 265, 276, 278, 281, 298, 319, 337, 350, 368, 373, 379, 381, 432, 438, 461, 470, 525, 530, 534, 536, 599, 607, 637, 658, 900, 920, 983, 1004, 1078, 1094, 1105, 1170], "permittivity_that_each_adds": [0.04, 0.03, 0.02, 0.04, 0.06, 0.05, 0.01, 0.32, 0.2, 0.01, 0.02, 0.02, 0.1, 0.25, 0.17, 0.4, 0.29, 0.32, 0.0, 0.16, 0.0, 0.03, 0.08, 0.0, 0.09, 0.02, 0.03, 0.06, 0.0, 0.08, 0.01, 0.12, 0.01, 0.05, 0.03, 0.15, 0.11, 0.01, 0.0], "other_optical_frequencies_cm-1": [132, 139, 165, 186, 206, 218, 219, 225, 268, 286, 291, 295, 304, 341, 349, 361, 384, 401, 413, 418, 484, 500, 570, 581, 625, 644, 646, 657, 906, 920, 981, 984, 1067, 1073, 1103, 1106], "highest_polar_longitudinal_frequency_cm-1": 1187}, "measured": ["Measured: refractive index 1.54 (farringtonite, at 589 nm, least principal value).", "Measured: refractive index 1.559 (farringtonite, at 589 nm, greatest principal value, natural mineral).", "Measured: refractive index 1.544 (farringtonite, at 589 nm, middle principal value).", "Measured: static permittivity 5.9 (polycrystal, 96.51% dense, dielectric measurement at 1 MHz)."], "structure": {"cell": {"a": 5.899, "b": 4.735, "c": 10.198, "beta": 90.6}, "sites": [["Mg", "2a", 0, 0, 0], ["Mg", "4e", 0.2614, 0.0121, 0.7228], ["P", "4e", 0.2444, 0.5756, 0.903], ["O", "4e", 0.033, 0.7306, 0.8384], ["O", "4e", 0.2249, 0.2454, 0.3957], ["O", "4e", 0.2437, 0.6876, 0.0445], ["O", "4e", 0.442, 0.6911, 0.8231]], "relaxed_in": "r²SCAN", "starting_structure": "a calculated one from the Materials Project"}, "ground_state": {"method": "r²SCAN", "program": "dft", "energy_above_hull_meV_per_atom": 0, "magnetic_order": "none"}, "notes_on_the_results": {"notes": ["Of the 3.39 that the ions add to the mean permittivity, 0.40 comes from the vibration at 368 cm⁻¹ (kinetic energy 64% Mg and 32% O), 0.32 from that at 379 cm⁻¹ (57% O and 40% Mg) and 0.32 from that at 265 cm⁻¹ (47% O and 46% Mg). The polar vibrations' mean frequency, weighted by what each adds and taken over inverse squares, is 359 cm⁻¹. That leaves out those under 208 cm⁻¹, which together add only 0.09.", "The lowest optical vibration's kinetic energy is 49% O, 28% P and 23% Mg, and the highest one's 56% O and 44% P.", "The structure's symmetry forbids piezoelectricity."]}, "run_times": {"this_property": ["r²SCAN DFPT Γ-point phonons, permittivity and Born charges with their ground state (26 atoms, 36 k-points, further k-points of its own for the field's response): 53 s on 16 vCPUs (AMD EPYC)."]}}